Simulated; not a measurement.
{"property": "XPS core-level shifts at a defect", "host": "β-Ga₂O₃", "formula": "Ga2O3", "space_group": "C2/m", "defect": "Hf on a site of Ga next to an interstitial O", "symbol": "Hf_Ga–O_i(-1)", "charge": -1, "series": ["Core-level shifts of Hf in β-Ga₂O₃", "Core-level shifts of the host's atoms around a guest on a site of Ga next to an interstitial O in β-Ga₂O₃"], "method": "Every value is calculated by DFT, and not measured, in the plane-wave PAW program VASP 6.6.1. The cell has 170 sites, on a lattice from r²SCAN in our DFT code, with one mean-value k-point, a cutoff of 410 eV, a finer grid for the density than usual and the PAW files Ga_d_GW, Hf_sv_GW and O. The start is the lowest state of this charge in an earlier search of many sites, shapes and spins, in r²SCAN and HSE06. Its relaxation is in the meta-GGA r²SCAN, as a closed shell. That state's bonds, charges and core levels are used to choose at most three atoms, within 5.5 Å of the defect. On that structure, r²SCAN, the screened hybrid HSE06 and the GGA PBEsol give each one's binding energy as the difference of two total energies (ΔSCF), without and with a whole core hole. Its electron leaves the cell, the valence electrons relax, and the atoms and the other core electrons are held. The hole has no spin, and there is no spin–orbit coupling. Such an energy holds a constant of the PAW file, so only its shift is given, from a reference in the same supercell. Our own code aligns each cell with the perfect one by its far atoms' core levels, and takes out the potential of a charged defect's images, as Kumagai and Oba's point charges (Phys. Rev. B 89, 195205) in the crystal's calculated static permittivity. Bader charges are from critic2, with the smooth valence density summed in the whole density's basins, so they can differ from all-electron ones. The warm-ups start from neutral atoms' density, which in a charged cell draws a harmless warning from VASP's mixer (BRMIX).", "definitions": "A positive shift is to a higher binding energy. It's that between two peaks of one sample, with one Fermi level, in the limit of few defects. A defect that moves the Fermi level also moves all the peaks together, which isn't counted. A charged defect's own potential is counted, with no screening by free carriers or by a nearby defect of the other sign. The initial-state part is from the Kohn–Sham core level in the ground state, and the screening part is the rest, which is negative where the electrons screen the hole better than at the reference. The final state is the one that an SCF with a closed shell reached, and there are no satellites, widths or intensities. Few atoms lie beside a dilute defect, so a shift doesn't show that its peak could be seen. A small v is a vacancy.", "lab_check": "This method missed its lab check, whose mark was a mean miss of 25%. On 36 shifts of a host's atom with one or two known bonds changed, r²SCAN's mean miss was 0.63 eV, or 56% of the measured shifts' mean size (59% in HSE06 and 52% in PBEsol). Of the 34 that were measured at 0.3 eV or more, it gave 33 the right sign and 1 almost no shift, but it gave the smaller shift of Si–H in silicon the wrong sign. All are lines of O, C, Si, Ge or As, so no metal's line was checked, and none was measured at a lone defect in a bulk crystal. They are of the same bond at a surface, at an interface or in a film, where its strain, screening and charge differ. Our shift was too large in 13 of the 14 where our defect was charged (mostly O–H), and too small in 15 of the 22 where it was neutral. On 6 shifts between two forms of a guest, mostly in heavily doped or implanted samples, r²SCAN's mean miss was 2.55 eV (89%), with every sign right. Most of that miss is from two shifts in SiO₂ between forms of opposite charge, which it made about 2.5 times too large.", "known_error": "In our tests in r²SCAN, a cell about twice as large moved 35 shifts at 16 charged defects by a mean 0.02 eV (1.5% of their mean size) and at most 0.08, and 12 shifts at 6 neutral ones by a mean 0.04 eV (6%) and at most 0.15, at a deep defect in silicon. A cutoff of 600 eV with harder PAW files for the light elements moved 20 shifts by a mean 0.01 eV (0.7%). Like atoms' core levels in the perfect cells differ by up to 0.04 eV, and mostly by under 0.01, so a shift of under 0.1 eV means little. Searching 61 defects again, with three times the random moves, found a lower state at 7 of their 183 stable charges (4%).", "notes": ["In our tests on a few gas molecules, this PAW file for Hf, with its frozen core, made Hf 4f shifts from the HfO₂ molecule's line about 0.3 eV (19%) larger than all-electron ΔSCF's in PySCF."], "lines": [{"line": "Hf 4f", "atom": "Hf1", "which": "the defect's own Hf", "neighbours_in_r²SCAN": "7 O at 2.04 to 2.31 Å", "Bader_charge_in_r²SCAN_e": 2.59, "against": "the line of Hf_Ga(+1) in the same crystal", "shift_eV": {"r²SCAN": -1.55, "HSE06": -1.58, "PBEsol": -1.49}, "agreement_between_methods": "The three methods agree on the sign. They span 0.09 eV, or 6% of their mean size.", "parts_in_r²SCAN_eV": {"initial_state": -1.47, "screening": -0.08}, "alignment_and_images_included_in_r²SCAN_eV": -0.55, "reference_sites_in_r²SCAN": [{"neighbours": "6 O at 2.01 to 2.15 Å", "Bader_charge_e": 2.65}]}, {"line": "O 1s", "atom": "O2", "which": "part of the defect itself, on no site of O's own or sharing one", "neighbours_in_r²SCAN": "2 Ga at 1.91 to 1.92 Å, 1 Hf at 2.04 Å and 4 O at 2.28 to 2.47 Å", "Bader_charge_in_r²SCAN_e": -1.27, "against": "the mean line of O's sites in the perfect crystal", "shift_eV": {"r²SCAN": -2.22, "HSE06": -2.24, "PBEsol": -2.06}, "agreement_between_methods": "The three methods agree on the sign. They span 0.18 eV, or 8% of their mean size.", "parts_in_r²SCAN_eV": {"initial_state": -2.14, "screening": -0.08}, "alignment_and_images_included_in_r²SCAN_eV": -0.19, "reference_sites_in_r²SCAN": [{"share": 0.33, "neighbours": "4 Ga at 1.87 to 2.08 Å", "Bader_charge_e": -1.31, "shift_from_the_mean_eV": 0.1}, {"share": 0.33, "neighbours": "3 Ga at 1.84 to 1.94 Å", "Bader_charge_e": -1.3, "shift_from_the_mean_eV": 0.12}, {"share": 0.33, "neighbours": "3 Ga at 1.84 to 1.94 Å", "Bader_charge_e": -1.3, "shift_from_the_mean_eV": -0.22}]}, {"line": "Ga 2p", "atom": "Ga3", "which": "the Ga whose bonds the defect changes most, or one of several such, which is on or near a site of its own, 1.9 Å from the nearest part of the defect", "neighbours_in_r²SCAN": "5 O at 1.89 to 1.91 Å", "Bader_charge_in_r²SCAN_e": 1.95, "against": "the line of Ga on the same kind of site in the perfect crystal", "shift_eV": {"r²SCAN": -0.96, "HSE06": -0.98, "PBEsol": -0.93}, "shift_from_the_mean_line_of_all_its_sites_eV": {"r²SCAN": -0.91, "HSE06": -0.93, "PBEsol": -0.87}, "agreement_between_methods": "The three methods agree on the sign. They span 0.05 eV, or 5% of their mean size.", "parts_in_r²SCAN_eV": {"initial_state": -0.95, "screening": -0.01}, "alignment_and_images_included_in_r²SCAN_eV": -0.18, "reference_sites_in_r²SCAN": [{"is_this_atom's": true, "share": 0.5, "neighbours": "4 O at 1.84 to 1.87 Å", "Bader_charge_e": 1.91, "shift_from_the_mean_eV": 0.04}, {"share": 0.5, "neighbours": "6 O at 1.94 to 2.08 Å", "Bader_charge_e": 2.0, "shift_from_the_mean_eV": -0.04}]}], "structure_in_r²SCAN": {"shape": "One Hf lies on a 6-fold site of Ga, with 7 O at 2.04 to 2.31 Å. One O lies between the sites, with 2 Ga at 1.91 to 1.92 Å, 1 Hf at 2.04 Å and 4 O at 2.28 to 2.47 Å. Those two atoms are 2.04 Å apart. The site of Ga that holds Hf is of kind 2 of 2, which has 6 O at 1.94 to 2.07 Å in the perfect crystal.", "largest_force_eV_per_Å": 0.03, "triplet_above_the_closed_shell_at_this_structure_and_k_point_eV": 3.21, "nearest_and_most_shifted_atoms": {"columns": "atom, x, y and z (Å from the defect's middle), Bader charge (e), and initial-state shift (eV; Ga 2p, Hf 4f and O 1s) from its own site in the perfect crystal, or for one of the defect's own atoms from its reference", "rows": ["Hf1 -0.414 -0.001 0.931 +2.59 -1.47", "O2 0.414 0.001 -0.931 -1.27 -2.14", "Ga3 -0.558 -1.435 -1.735 +1.95 -0.95", "Ga4 -0.559 1.440 -1.738 +1.95 -0.95", "O5 -0.396 -1.873 0.100 -1.29 -1.13", "O6 -0.403 1.871 0.097 -1.29 -1.12", "O7 -2.494 0.001 0.811 -1.31 -0.21", "O8 1.466 -0.003 1.850 -1.33 -0.21", "O9 -0.663 1.537 2.628 -1.33 -0.46", "O10 -0.663 -1.541 2.631 -1.33 -0.47", "O11 2.802 0.003 -1.268 -1.27 -0.63", "O12 -1.733 0.003 -2.154 -1.31 -1.02", "O13 0.758 1.550 -3.108 -1.31 -0.49", "O14 0.750 -1.547 -3.112 -1.31 -0.49", "Ga15 2.819 0.000 0.547 +1.91 -0.20", "Ga16 2.637 -1.531 -2.394 +1.99 -0.28", "Ga17 -0.610 -3.210 1.299 +1.99 -0.58"]}, "references": {"Hf_Ga(+1)": "One Hf lies on a 6-fold site of Ga, with 6 O at 2.01 to 2.15 Å. The site of Ga that holds Hf is of kind 2 of 2, which has 6 O at 1.94 to 2.07 Å in the perfect crystal."}, "primitive_cell_Å": ["0.0000 3.0398 0.0000", "-1.3888 0.0000 5.6410", "6.1283 -1.5199 0.0022"], "supercell_matrix": [[-2, -2, -1], [-4, 1, 0], [1, -1, -2]], "nearest_image_Å": 12.6}, "run_times": ["r²SCAN relaxation in VASP, with core levels and a triplet's single point, 2 runs (170 to 171 atoms): 1,563 to 2,842 s each on 16 vCPUs (AMD EPYC, Intel Xeon).", "r²SCAN relaxation of the perfect cell in VASP, with core levels (170 atoms): 1,010 s on 16 vCPUs (AMD EPYC).", "r²SCAN single point in VASP, and its Bader charges in critic2, 3 runs (170 to 171 atoms): 614 to 701 s each on 16 vCPUs (AMD EPYC).", "r²SCAN single points without a core hole and with each, in VASP, from a semilocal warm-up, 4 runs (170 to 171 atoms): 1,127 to 2,781 s each on 16 vCPUs (AMD EPYC).", "HSE06 single point without a core hole, in VASP, from a semilocal warm-up, 3 runs (170 to 171 atoms): 2,408 to 2,858 s each on 16 vCPUs (AMD EPYC).", "HSE06 single point with a core hole, in VASP, from a semilocal warm-up, 9 runs (170 to 171 atoms): 2,048 to 4,069 s each on 16 vCPUs (AMD EPYC, Intel Xeon).", "PBEsol single points without a core hole and with each, in VASP, from a semilocal warm-up, 4 runs (170 to 171 atoms): 679 to 1,544 s each on 16 vCPUs (AMD EPYC).", "PBEsol single point without a core hole, in VASP, from a semilocal warm-up (170 atoms): 371 s on 16 vCPUs (AMD EPYC)."]}